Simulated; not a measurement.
{"conductor": "Cu (fcc)", "space_group": "Fm-3m (225)", "shape": "a free-standing (110) film", "atoms_in_the_bare_cut's_repeat": "Cu6", "nominal_thickness_nm_at_r²SCAN's_lattice": 0.76, "series": ["The (110) films of Cu (fcc)", "Conductors' bare films of about 0.7 nm in thickness"], "about": "The ballistic conductance counts the channels that are open along the current, with the atoms at rest. It's the most that this perfect periodic structure could pass, with ideal contacts, and isn't a resistivity: a real line conducts far less once it's longer than a mean free path, and roughness can scatter its surface's states most.", "method": "Plane-wave PAW DFT in VASP, in r²SCAN, PBEsol and RPBE, at 450 eV, with the datasets Cu, about 15 Å of vacuum and no dipole correction. The structure is r²SCAN's, and in PBEsol and RPBE it's scaled evenly to that method's own bulk volume, without being relaxed again. The self-consistent run, which gives the work function, has a Gaussian smearing of 0.06 eV, and k-points that span 96 Å or more. In its fixed potential we took the bands and their slopes at 699 k-points in r²SCAN, on a mesh that is 2 times as fine near the Fermi level. Our own script then continued each level linearly across its cell of that mesh, found the chemical potential at 300 K, and averaged the number of open channels over the electrons' energies. The bulk's values are calculated likewise, along the same direction. The nominal thickness is that of a layer that holds the conductor's atoms at the bulk's mean volume for an atom. The excess energy is at 0 K, over as much of the bulk crystal as its atoms make. 1 fΩ m² is 10⁻¹⁵ Ω m², and one quantum is 77.5 µS.", "structure_found_by": "It's a flat cut through the crystal. It keeps r²SCAN's bulk lattice along its plane, in the shortest repeat. PBEsol relaxed all its atoms, both as cut and from a shaken start with no symmetry. The shaken one ended no lower, to within 4 meV, so r²SCAN then relaxed the other. Longer repeats and other packings weren't searched, so it needn't be the lowest form, and a real film might reconstruct or break up. r²SCAN's relaxation has 0.1 eV of smearing, and k-points that span 40 Å or more. With those it also tried a start with parallel moments and one with mixed signs. No moment of 0.1 μB stayed that lowers the cell by 3 meV, so the final runs start with no spin.", "tests": "Our sums gave free electrons' exact conductance within 1% in one, two and three dimensions, but they can miscount at a node or a small gap, usually upwards, unless the mesh there is very fine. Several metals' bulk conductances are within about 1% of those that a second code, our DFT code, gave by another method, and CoSi's and CuAl2's within 3%. A finer mesh moved most tested bulks' by at most about 1%. In seven films, of Cu, Ru, Mo, NiAl, MoP, CoSi and NbAs, a cutoff of 600 eV, 5 Å more vacuum, denser k-points or a finer mesh for the bands moved r²SCAN's conductance by at most 1.1%, its excess energy by 0.4% and its work function by 0.03 eV (0.7%). ", "lab_check": "The conductance hasn't been checked against measurements. The work functions missed our check, on 24 clean faces of ten elements, in films of 1.5 nm or more, against Derry, Kern and Worth's recommended values (as arXiv:1902.07811 quotes them). On average r²SCAN's were 0.28 eV (5.9%) off, PBEsol's 0.20 eV (4.2%) and RPBE's 0.41 eV (8.7%), mostly too low, where our mark was 5%. Their changes between faces were 38 to 43% off, against a mark of 35%, though about 89% had the right sign.", "results": {"r²SCAN": {"ballistic_conductance_along": {"[1-10]": {"in_quanta_of_2e2_over_h_per_nm_of_width": 13.0, "per_area_of_the_cross_section_per_fOhm_m2": 1.33, "the_bulk's_per_fOhm_m2": 1.17, "over_the_bulk's": 1.13, "quanta_with_the_chemical_potential_shifted_by_eV": {"-0.2": 12.3, "-0.1": 12.7, "+0.1": 13.2, "+0.2": 12.6}, "conductivity_over_the_bulk's_if_all_states_had_one_lifetime": 1.05}, "[001]": {"in_quanta_of_2e2_over_h_per_nm_of_width": 10.3, "per_area_of_the_cross_section_per_fOhm_m2": 1.05, "the_bulk's_per_fOhm_m2": 1.11, "over_the_bulk's": 0.949, "quanta_with_the_chemical_potential_shifted_by_eV": {"-0.2": 9.73, "-0.1": 9.95, "+0.1": 10.4, "+0.2": 10.1}, "conductivity_over_the_bulk's_if_all_states_had_one_lifetime": 0.774}}, "density_of_states_at_the_chemical_potential_per_eV_and_atom_of_the_conductor": 0.354, "the_bulk's_density_of_states": 0.282, "work_function_eV": 4.45, "excess_energy_eV_per_atom": 0.342, "excess_energy_per_nominal_surface_J_m2": 1.82}, "PBEsol": {"lengths_scaled_by": 0.9966, "ballistic_conductance_along": {"[1-10]": {"in_quanta_of_2e2_over_h_per_nm_of_width": 13.1, "per_area_of_the_cross_section_per_fOhm_m2": 1.35, "the_bulk's_per_fOhm_m2": 1.18, "over_the_bulk's": 1.14, "quanta_with_the_chemical_potential_shifted_by_eV": {"-0.2": 12.4, "-0.1": 12.8, "+0.1": 13.3, "+0.2": 12.7}, "conductivity_over_the_bulk's_if_all_states_had_one_lifetime": 1.05}, "[001]": {"in_quanta_of_2e2_over_h_per_nm_of_width": 10.3, "per_area_of_the_cross_section_per_fOhm_m2": 1.06, "the_bulk's_per_fOhm_m2": 1.12, "over_the_bulk's": 0.947, "quanta_with_the_chemical_potential_shifted_by_eV": {"-0.2": 9.76, "-0.1": 9.97, "+0.1": 10.3, "+0.2": 10.0}, "conductivity_over_the_bulk's_if_all_states_had_one_lifetime": 0.772}}, "density_of_states_at_the_chemical_potential_per_eV_and_atom_of_the_conductor": 0.373, "the_bulk's_density_of_states": 0.295, "work_function_eV": 4.55, "excess_energy_eV_per_atom": 0.356, "excess_energy_per_nominal_surface_J_m2": 1.9}, "RPBE": {"lengths_scaled_by": 1.0272, "ballistic_conductance_along": {"[1-10]": {"in_quanta_of_2e2_over_h_per_nm_of_width": 12.5, "per_area_of_the_cross_section_per_fOhm_m2": 1.24, "the_bulk's_per_fOhm_m2": 1.12, "over_the_bulk's": 1.11, "quanta_with_the_chemical_potential_shifted_by_eV": {"-0.2": 11.9, "-0.1": 12.1, "+0.1": 12.6, "+0.2": 12.5}, "conductivity_over_the_bulk's_if_all_states_had_one_lifetime": 1.05}, "[001]": {"in_quanta_of_2e2_over_h_per_nm_of_width": 9.84, "per_area_of_the_cross_section_per_fOhm_m2": 0.979, "the_bulk's_per_fOhm_m2": 1.05, "over_the_bulk's": 0.931, "quanta_with_the_chemical_potential_shifted_by_eV": {"-0.2": 9.47, "-0.1": 9.4, "+0.1": 10.2, "+0.2": 10.2}, "conductivity_over_the_bulk's_if_all_states_had_one_lifetime": 0.766}}, "density_of_states_at_the_chemical_potential_per_eV_and_atom_of_the_conductor": 0.363, "the_bulk's_density_of_states": 0.309, "work_function_eV": 4.24, "excess_energy_eV_per_atom": 0.261, "excess_energy_per_nominal_surface_J_m2": 1.31}}, "agreement_on_the_conductance_per_area": {"[1-10]": {"range_across_methods_as_percent_of_their_mean": 8, "it_is": "above the bulk's in every method"}, "[001]": {"range_across_methods_as_percent_of_their_mean": 8, "it_is": "below the bulk's in every method"}}, "inside_the_film": {"about": "In r²SCAN. The shares of the conductance along [1-10] weigh each state by its projections on the atoms' spheres, which favour d orbitals.", "layers": 6, "spacings_of_the_top_layers_in_the_bulk_and_here_A": [[1.264, 1.137], [1.264, 1.326], [1.264, 1.236]], "percent_of_the_conductance_by_layer_from_the_top": [["Cu", 16.2], ["Cu", 17.2], ["Cu", 16.6], ["Cu", 16.6], ["Cu", 17.2], ["Cu", 16.2]]}, "structure_in_r²SCAN": {"repeat_A": [[2.5284, 0.0, 0.0], [0.0, 3.5756, 0.0]], "currents'_directions": {"[1-10]": [1.0, 0.0, 0.0], "[001]": [0.0, 1.0, 0.0]}, "atoms_A": [["Cu", 1.264, 1.788, 7.569], ["Cu", 0.0, 0.0, 8.706], ["Cu", 1.264, 1.788, 10.032], ["Cu", 0.0, 0.0, 11.268], ["Cu", 1.264, 1.788, 12.594], ["Cu", 0.0, 0.0, 13.731]]}, "run_times": ["r²SCAN relaxation of a bulk crystal, in VASP (1 atoms): 18 s on 16 vCPUs (AMD EPYC).", "r²SCAN bands of a bulk crystal, in VASP (1 atoms): 175 s on 16 vCPUs (AMD EPYC).", "PBEsol relaxation of a bulk crystal, in VASP, 2 runs (1 atoms): 5 to 10 s each on 16 vCPUs (AMD EPYC).", "PBEsol bands of a bulk crystal, in VASP (1 atoms): 83 s on 16 vCPUs (AMD EPYC).", "RPBE relaxation of a bulk crystal, in VASP, 2 runs (1 atoms): 6 to 14 s each on 16 vCPUs (AMD EPYC).", "RPBE bands of a bulk crystal, in VASP (1 atoms): 78 s on 16 vCPUs (AMD EPYC).", "PBEsol relaxation of a film, in VASP, 2 runs (6 atoms): 51 to 224 s each on 16 vCPUs (AMD EPYC).", "r²SCAN relaxation of a film, in VASP (6 atoms): 407 s on 16 vCPUs (AMD EPYC).", "r²SCAN single point of a film, in VASP, 2 runs (6 atoms): 251 to 270 s each on 16 vCPUs (AMD EPYC).", "r²SCAN bands of a film, in VASP (6 atoms): 2,262 s on 16 vCPUs (AMD EPYC).", "r²SCAN single point of a bulk crystal, in VASP (1 atoms): 209 s on 16 vCPUs (AMD EPYC).", "PBEsol bands of a film, in VASP (6 atoms): 800 s on 16 vCPUs (AMD EPYC).", "PBEsol single point of a bulk crystal, in VASP (1 atoms): 167 s on 16 vCPUs (AMD EPYC).", "RPBE bands of a film, in VASP (6 atoms): 725 s on 16 vCPUs (AMD EPYC).", "RPBE single point of a bulk crystal, in VASP (1 atoms): 144 s on 16 vCPUs (AMD EPYC)."]}